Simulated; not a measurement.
{"formula": "Zr3SiO8", "space_group": "I-42m", "property": "vacancy", "of": {"defect": "Si vacancy", "charge": 0}, "method": {"name": "r²SCAN supercell, relaxed in a fixed cell", "program": "dft", "known_error": "In 25 pure metals the vacancy's energy was 0.3 eV from the measured one on average and up to 1.1 eV off, and five vacancies other than O's in compounds with a gap were 0.2 to 1.1 eV too low; no alloy or metallic compound was checked, and of magnetic compounds only two oxides, whose O vacancies were 0.3 and 0.9 eV too high."}, "notes": ["Those differ slightly, which adds to the error of any difference between the runs, and can by itself fail a check.", "It is in a supercell of 108 atoms that repeats every 10.5 Å.", "In the compound the chemical potential of Si is at most its element's, and wherever it is lower, the vacancy costs less by as much.", "Only the neutral defect was calculated, though in a crystal with a gap a charged one may cost less.", "The remaining notes are on the crystal's structure and ground state.", "The gap in r²SCAN is typically 20 to 30% too narrow, by our tests."], "caution": "Some of these results are doubtful; see the notes after them.", "values": {"formation_energy_with_its_atom_put_in_its_element_eV": 12.87, "element_as": "Si (space group Fd-3m)", "change_of_net_moment_muB": 0.0}, "structure": {"cell": {"a": 4.966, "c": 10.455}, "sites": [["Zr", "2a", 0, 0, 0], ["Zr", "4d", 0, 0.5, 0.25], ["Si", "2b", 0, 0, 0.5], ["O", "8i", 0.1893, 0.1893, 0.1613], ["O", "8i", 0.201, 0.201, 0.4161]], "relaxed_in": "r²SCAN", "starting_structure": "a calculated one from the Open Quantum Materials Database"}, "ground_state": {"method": "r²SCAN", "program": "dft", "energy_above_hull_meV_per_atom": 47, "magnetic_order": "none"}, "notes_on_the_results": {"notes": ["With no atom moved, it would take 17.99 eV in a run without spin, and perhaps far less with spin.", "Relaxing moves the nearest atoms: 4 O by 0.09 Å outwards. That counts only the distance from the site, and the whole move is up to 0.85 Å. The distances that shorten by 0.4 Å or more, to under 3.6 Å, are 2 O–O from 2.66 to 1.45 Å, 8 O–Zr from 3.90 to 3.18 Å, 4 O–Si from 4.18 to 3.47 Å, 4 O–O from 3.45 to 2.84 Å, 4 O–O from 3.58 to 2.90 Å and 4 O–O from 4.35 to 3.57 Å.", "The crystal's gap in r²SCAN is 4.53 eV, and the vacancy leaves 4.0 electrons in it, about 0.9 eV above the valence band.", "A learned potential (PET-OMat) gave DFT its first guess. It also pushed the atoms around this vacancy to look for other minima, and the lowest that it reached in that way led DFT to a higher form. Five further starting structures for DFT had a new bond or two between the vacancy's anions, or one anion moved into the empty site. One of the first kind gave the lowest form. Also relaxed: the same site from a starting structure with an anion in the empty site, 0.47 eV higher (its largest move is O's 1.09 Å, its shortest new contact is O–O at 1.45 Å and its highest filled level lies about 0.8 eV above the valence band); the same site from a pushed guess, 0.55 eV higher (its largest move is O's 0.85 Å, its shortest new contact is O–O at 1.31 Å and its highest filled level lies about 0.5 eV above the valence band); the same site from a starting structure with bonded anions, 0.72 eV higher (its largest move is O's 0.84 Å and its shortest new contact is O–O at 1.20 Å); the same site from the undistorted crystal, 2.01 eV higher; the same site from a starting structure with bonded anions, 4.02 eV higher."]}, "run_times": {"this_property": ["The learned potential PET-OMat, relaxations of a supercell with a vacancy (107 atoms, 1 defect position): 81 s on 16 vCPUs (Intel Xeon).", "r²SCAN relaxation in a fixed cell, 13 runs (4 k-points): from 14 s (108 atoms, 5 steps) to 2.9 min (107 atoms, 9 steps) on 16 vCPUs, summing to 10 min.", "r²SCAN single point, 20 runs (107 atoms): from 16 s to 2.4 min (both of those: 4 k-points, spin-polarised) on 16 vCPUs, summing to 12 min.", "r²SCAN single point (107 atoms, 4 k-points): 79 s on 4 vCPUs (Intel Xeon).", "r²SCAN single point, 2 runs (12 atoms): 6 s (36 k-points) and 13 s (243 k-points) on 4 vCPUs (Intel Xeon).", "r²SCAN single point, 2 runs (107 atoms, 4 k-points, spin-polarised): 4.0 to 4.7 min each on 16 vCPUs.", "Together these used 8.6 vCPU-hours.", "Its runs, timed or not, include those on the perfect crystal, but not any shared ones behind its element's energy."]}}